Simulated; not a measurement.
{"formula": "Gd2SnS5", "space_group": "Pbam", "property": "Mössbauer parameters", "of": {"nucleus": "119Sn"}, "method": {"name": "r²SCAN", "program": "dft", "known_error": "In our tests its isomer shifts missed 27 measured ones by 0.12 mm/s on average, and its splittings were typically a quarter off, and too large for tin(II)."}, "notes": ["The parameters are for atoms at rest. Velocities are for the γ ray of 23.87 keV. The splitting has the sign of eQVzz, for the excited level's tabulated quadrupole moment Q of −132 mb (Stone, IAEA, INDC(NDS)-0833, 2021).", "The hyperfine field rests on the calculated magnetic order, leaves out its orbital and dipolar parts, and isn't given as a value. At Sb in Pd₂MnSb it was 15% too large (Phys. Rev. C 13, OSTI 7362589).", "The isomer shift is against CaSnO₃ or SnO₂, from the density at the nucleus by a straight line that is fitted to the measured shifts of 27 sites. How well it ranks similar crystals hasn't been tested.", "Spin–orbit coupling is left out, which can move the gradients at and beside Gd and Sn. In our tests it moved some heavy elements' by next to nothing, and Bi's in Bi₂Se₃ by over half.", "The gradients are those of the magnetic state, whose order, uneven filling of the orbitals or slight distortion can give a site a gradient or an asymmetry that the structure's symmetry forbids.", "The remaining notes are on the crystal's structure and ground state.", "r²SCAN can choose the wrong magnetic order, or give one to a crystal that really has none."], "caution": "The crystal's structure or ground state is in some doubt; see the notes after the results.", "values": {"sites": {"Sn": {"isomer_shift_mm_per_s": 1.22, "quadrupole_splitting_mm_per_s": -0.25, "Vzz_1e21_V_per_m2": 2.82, "asymmetry": 0.74, "Vzz_axis": "at 61° to its shortest bond (to S)", "contact_hyperfine_field_T": null}}}, "structure": {"cell": {"a": 7.794, "b": 11.368, "c": 3.836}, "sites": [["Gd", "4g", 0.0311, 0.327, 0], ["Sn", "2b", 0, 0, 0.5], ["S", "2d", 0, 0.5, 0.5], ["S", "4g", 0.1701, 0.0939, 0], ["S", "4h", 0.1737, 0.8058, 0.5]], "relaxed_in": "r²SCAN", "starting_structure": "a measured one from the Crystallography Open Database"}, "ground_state": {"method": "r²SCAN", "program": "dft", "energy_above_hull_meV_per_atom": 2, "magnetic_order": "antiferromagnetic"}, "notes_on_the_results": {"notes": ["At Sn the calculation gives a contact hyperfine field of zero.", "By Löwdin's projections, Sn's valence shell holds 1.19 s and 1.96 p electrons, of which the p orbital along the axis of Vzz holds 0.64 electrons, and the two across it 0.66 each on average. These counts move charge from anions to cations, so they compare only between sites with like neighbours, and to about 0.03 electron. In our tests an imbalance of under 0.2 electron followed the gradient poorly. In a few test crystals an s electron was worth about +3.6 mm/s of shift, and a p electron −0.4.", "The remaining notes are on the crystal's structure and ground state.", "In r²SCAN, a gap as narrow as this crystal's is often half the real one, or less."]}, "run_times": {"this_property": ["r²SCAN single point with electric field gradients (16 atoms, 120 k-points, spin-polarised): 54 s on 16 vCPUs (AMD EPYC).", "r²SCAN single point (16 atoms, 120 k-points, spin-polarised): 57 s on 16 vCPUs (AMD EPYC).", "Together these used 30 vCPU-minutes."]}}